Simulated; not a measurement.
{"property": "core-level binding energies and their shifts (XPS)", "surface": "Si(100)-(2×1), with one OH and one H on each dimer, and every OH on the same side of the row", "species": "What this step leaves on the surface.", "step": "First ligand exchange, on Si(100)-(2×1), with one OH and one H on each dimer, and every OH on the same side of the row: Hf(NEtMe)₄ binds at O–H and loses NEtMe as HNEtMe", "equation": "O–H* + Hf(NEtMe)₄ → O–Hf(NEtMe)₃* + HNEtMe", "notation": "A star marks what is bound to the surface. NEtMe is ethylmethylamido.", "molecules": ["Hf(NEtMe)₄, tetrakis(ethylmethylamido)hafnium (TEMAH)", "HNEtMe, ethylmethylamine"], "structure_from": "r²SCAN+rVV10 in our DFT code relaxed it, after a search with a learned potential. In that functional the step's energy is -1.75 eV, where a negative one is downhill. That doesn't show that the step occurs, and the product may have lower forms.", "series": ["Core levels after a step on several surfaces: Hf(NEtMe)₄ binds at X–H and loses NEtMe as HNEtMe, changing the surface", "Core levels after a step on Si(100)-(2×1), with one OH and one H on each dimer, and every OH on the same side of the row: HfL₄ binds at O–H and loses L as HL, changing the ligand L", "Core levels after a step on Si(100)-(2×1), with one OH and one H on each dimer, and every OH on the same side of the row: Hf(NEtMe)₄ loses one NEtMe after another, the first as it arrives from the gas, changing the number of ligands already lost"], "slab": "The slab was cut from the bulk crystal, with 7 atomic layers and an H-capped back. The lowest 2 layers and their H are held. The best arrangements from annealing with the learned potential PET-MAD-S were at most 0.01 eV lower in DFT. Here its cell has 56 Si, 4 O, 47 H, Hf, 9 C and 3 N in all, on 1.18 nm², which makes 0.85 of the added species per nm². The clean face is metastable, as a rearranged form of a slab of 84 atoms lies about 0.8 eV lower in r²SCAN+rVV10.", "definition": "A binding energy is the energy that takes one electron out of that atom's core shell, with the other electrons relaxed and the nuclei held, as in the main line of an X-ray photoelectron spectrum (XPS). It counts from the clean face's vacuum level, with the substrate's own lines held where they are on the clean face, as spectra are aligned in practice. A measured spectrum counts from the sample's Fermi level, and so lies several eV lower, so it's the distances between the lines here, the substrate's included, that compare with one. A shift is this line less the other, so that a positive one is a higher binding energy. Its initial-state part is the change in the depth of the shell's Kohn–Sham level without a hole, and its final-state part is the rest, which is negative where the hole is better screened. Satellites, multiplets and vibrations are left out.", "method": "Plane-wave PAW DFT in VASP 6.6.1, in r²SCAN, HSE06 and PBEsol, all on that one structure, with a cutoff of 450 eV, real-space projectors, Gaussian smearing of 0.05 eV, a shifted 2×2 mesh, and the Coulomb kernel cut off across the vacuum. The PAW files are Si_GW, O, H, Hf_sv_GW, C and N_GW. Each energy is the difference of two self-consistent total energies, with and without the hole (ΔSCF). The hole is spherical and has no spin, and the rest of the core is frozen. The runs have no spin. The electron leaves the slab. Our own classical correction turns the thin slab, with a hole in every cell, into a thick solid with one hole. It treats the hole as a charge in a layered dielectric (after Komsa and Pasquarello, Phys. Rev. Lett. 110, 095505, 2013), whose permittivity is the slab's own answer to a field in r²SCAN. With a hole the bands' fillings are held, with few or no empty bands, so VASP's warnings of too few bands and of their order are expected. The energy is minimised until a step gains under 3 meV, or for at most 16 steps (twice, if those still gain over 30), in PBEsol from the ground state's orbitals, and then in each other functional from the last one's. That aims at the state which grows out of the ground state, though where the hole pulls an empty level down, electrons can drift into it. HSE06 took one point of that mesh, plus r²SCAN's change from there to the whole mesh. Charges are Bader's, from critic2, and count the hole's own. They're only a rough guide to a shift, since a hole makes its atom's basin swell, and the border between two atoms of one element moves easily. So a species' gain of Bader electrons overstates what the hole draws from the slab, most of all where its atom is bonded to the surface. A bond here is a distance within about 0.4 Å of the sum of two covalent radii.", "scale": "The calculation gives only differences, so each functional is made to match one measured line of each element, which no shift depends on: Hf 4f7/2 at 14.2 eV from the Fermi level in hafnium (as given by the X-Ray Data Booklet), with HSE06 made to match r²SCAN on HfCl4 gas instead; N 1s at 405.52 eV in NH3 gas (as given by Jana and Herbert, 2023); C 1s at 290.84 eV in CH4 gas (as given by Wang and Chong, 2025); O 1s at 539.9 eV in H2O gas (as given by Ozaki et al., 2016); Si 2p3/2 at 107.1 eV in SiH4 gas (our estimate from the 107.3 eV that Ozaki et al., 2016 give for Si 2p, which we take for the doublet's centre). ", "known_errors": "Our lab check was on bare and ended faces of Si, Ge, diamond and SiC, small organic molecules on Si and Ge, and bare III–V faces. r²SCAN missed 31 measured shifts between two lines of one element in one sample by 0.12 eV on average, or 25% of their mean size (HSE06 by 0.12 eV and PBEsol by 0.14 eV), and by 0.6 at most, and had the right sign in 24 of the 25 of 0.2 eV or more. It missed 6 distances between lines of unlike elements by 0.17 eV on average, or 0.06% (HSE06 by 0.16 eV and PBEsol by 0.24 eV), and by 0.3 at most. In a change of those from one species or surface to another it missed by 0.23 eV, or 25% of the changes' mean size. That met our own marks. It had no case like this one, with such a species on this sort of substrate, so these values' errors may be larger. A transition metal's own line in a compound is less sure: r²SCAN missed 6 measured shifts of Ti, Cr, Fe and Co between gases by 0.45 eV on average, or 18% (HSE06 by 0.30 eV). The scale of Hf is set in a metallic crystal, and carries over to other materials less well. On such scales r²SCAN's binding energies of gases were off from measurements by -0.1 to +0.1 eV for Sn, -1.2 to -0.3 eV for Ti, -1.1 to -0.3 eV for Cr, +0.3 to +0.4 eV for Fe and +0.2 to +0.9 eV for Co (at most 0.3%), and no other element was tested. A distance between such a line and another element's has that error too, and shifts between like compounds should be surer. On the molecules by which we chose the PAW files, r²SCAN's shifts differed on average from those of all-electron PySCF, whose whole core relaxes, by 0.04 eV for Hf (2%; 3 molecules; 0.25 eV in the final-state part alone), 0.04 eV for N (1%; 8 molecules; 0.02 eV in the final-state part alone), 0.05 eV for C (1%; 10 molecules; 0.03 eV in the final-state part alone), 0.03 eV for O (2%; 8 molecules; 0.05 eV in the final-state part alone) and 0.18 eV for Si (7%; 6 molecules; 0.11 eV in the final-state part alone). In tests on a few insulators and semiconductors, a line moved by 0.03 eV on average and 0.16 at most with the holes twice as far apart, at the same coverage (21 holes, in PBEsol); by 0.03 eV on average and 0.10 at most with a thicker slab (9 holes, in PBEsol); by 0.01 eV on average and 0.08 at most with a finer k-mesh (15 holes, in PBEsol); by 0.03 eV on average and 0.13 at most with a cutoff of 600 eV and exact projectors (9 holes, in r²SCAN). No shift of a surface species from a free molecule was checked against measurements, and such a one also has the error of the face's vacuum level. The lines are for this coverage, and include the field of the species in the other cells. In three PBEsol tests outside metals, a quarter of the coverage moved a line by 0.14 to 0.37 eV, or 14 to 27% of the species' change to the vacuum level. A line also depends on its structure: bonds 0.02 Å shorter moved one molecule's Hf 4f by 0.22 eV.", "substrate": {"about": "Its own lines are of a hole on one atom near the clean slab's middle, which is only 6 Å under its outermost atoms, moved by their initial-state shifts to the mean of that element's atoms there.", "binding_energy_eV": {"Si 2p3/2": {"r²SCAN": 103.57, "HSE06": 103.68, "PBEsol": 103.71}}, "standard_deviation_of_those_atoms'_levels_in_r²SCAN_eV": {"Si": 0.15}, "electronic_permittivity_in_the_slab's_middle_in_r²SCAN": 11.4, "change_of_the_vacuum_level_from_the_clean_face's_in_r²SCAN_eV": -0.49}, "lines": [{"line": "Hf 4f7/2", "atom": "Hf1", "which_is": "Hf in C9H24HfN3, bonded to 3 N, and to O of the surface", "atoms_like_it_with_itself": 1, "bond_lengths_ang": {"N": [2.01, 2.02, 2.07], "surface O": [1.96]}, "height_over_the_clean_face's_outermost_heavy_atom_ang": 1.9, "doubt": "Its energy was slow to settle, probably as electrons drifted into a level that the hole pulls down. So every functional's value may include some or all of that transfer, and a measured line may be split, or lie higher. ", "binding_energy_eV": {"r²SCAN": 20.06, "HSE06": 20.06, "PBEsol": 19.75}, "shifts": [{"from": "free Hf(NEtMe)4's Hf bonded to 4 N", "eV": {"r²SCAN": -0.08, "HSE06": -0.06, "PBEsol": -0.11}, "initial-state_part_in_r²SCAN_eV": 0.9, "final-state_part_in_r²SCAN_eV": -0.98}], "in_r²SCAN": {"bader_charge_without_and_with_the_hole_e": [2.38, 2.39], "species'_gain_of_bader_electrons_with_the_hole": 0.26, "correction_for_the_hole's_images_already_included_eV": 3.27}}, {"line": "N 1s", "atom": "N2", "which_is": "N in C9H24HfN3, bonded to 2 C and Hf", "atoms_like_it_with_itself": 3, "bond_lengths_ang": {"C": [1.45, 1.46], "Hf": [2.02]}, "height_over_the_clean_face's_outermost_heavy_atom_ang": 2.6, "binding_energy_eV": {"r²SCAN": 402.46, "HSE06": 402.5, "PBEsol": 402.59}, "shifts": [{"from": "free Hf(NEtMe)4's N bonded to 2 C and Hf", "eV": {"r²SCAN": -0.3, "HSE06": -0.31, "PBEsol": -0.34}, "initial-state_part_in_r²SCAN_eV": 0.7, "final-state_part_in_r²SCAN_eV": -1.0}], "in_r²SCAN": {"bader_charge_without_and_with_the_hole_e": [-1.32, -1.21], "species'_gain_of_bader_electrons_with_the_hole": 0.13, "range_of_the_like_atoms'_initial-state_shifts_from_this_one_eV": [-0.08, 0.14], "correction_for_the_hole's_images_already_included_eV": 3.36}}, {"line": "C 1s", "atom": "C3", "which_is": "C in C9H24HfN3, bonded to 2 H, N and C", "atoms_like_it_with_itself": 3, "bond_lengths_ang": {"H": [1.1, 1.1], "N": [1.47], "C": [1.52]}, "height_over_the_clean_face's_outermost_heavy_atom_ang": 1.3, "binding_energy_eV": {"r²SCAN": 290.05, "HSE06": 290.11, "PBEsol": 290.02}, "shifts": [{"from": "free Hf(NEtMe)4's C bonded to 2 H, N and C", "eV": {"r²SCAN": -0.77, "HSE06": -0.74, "PBEsol": -0.81}, "initial-state_part_in_r²SCAN_eV": 0.52, "final-state_part_in_r²SCAN_eV": -1.29}], "in_r²SCAN": {"bader_charge_without_and_with_the_hole_e": [0.39, -0.75], "species'_gain_of_bader_electrons_with_the_hole": 0.09, "range_of_the_like_atoms'_initial-state_shifts_from_this_one_eV": [-0.14, 0.0], "correction_for_the_hole's_images_already_included_eV": 3.19}}, {"line": "C 1s", "atom": "C4", "which_is": "C in C9H24HfN3, bonded to 3 H and N", "atoms_like_it_with_itself": 3, "bond_lengths_ang": {"H": [1.09, 1.1, 1.1], "N": [1.45]}, "height_over_the_clean_face's_outermost_heavy_atom_ang": 4.3, "binding_energy_eV": {"r²SCAN": 290.5, "HSE06": 290.53, "PBEsol": 290.44}, "shifts": [{"from": "free Hf(NEtMe)4's C bonded to 3 H and N (the mean of 4 such atoms, at 290.79 eV in r²SCAN, which lie from 290.73 to 290.92)", "eV": {"r²SCAN": -0.29, "HSE06": -0.28, "PBEsol": -0.32}, "initial-state_part_in_r²SCAN_eV": 0.52, "final-state_part_in_r²SCAN_eV": -0.81}], "in_r²SCAN": {"bader_charge_without_and_with_the_hole_e": [0.39, -0.73], "species'_gain_of_bader_electrons_with_the_hole": 0.12, "range_of_the_like_atoms'_initial-state_shifts_from_this_one_eV": [-0.02, 0.04], "correction_for_the_hole's_images_already_included_eV": 3.58}}, {"line": "C 1s", "atom": "C5", "which_is": "C in C9H24HfN3, bonded to 3 H and C", "atoms_like_it_with_itself": 3, "bond_lengths_ang": {"H": [1.09, 1.09, 1.09], "C": [1.52]}, "height_over_the_clean_face's_outermost_heavy_atom_ang": 2.2, "binding_energy_eV": {"r²SCAN": 289.36, "HSE06": 289.39, "PBEsol": 289.33}, "shifts": [{"from": "free Hf(NEtMe)4's C bonded to 3 H and C", "eV": {"r²SCAN": -0.75, "HSE06": -0.73, "PBEsol": -0.78}, "initial-state_part_in_r²SCAN_eV": 0.4, "final-state_part_in_r²SCAN_eV": -1.15}], "in_r²SCAN": {"bader_charge_without_and_with_the_hole_e": [0.01, -1.1], "species'_gain_of_bader_electrons_with_the_hole": 0.09, "range_of_the_like_atoms'_initial-state_shifts_from_this_one_eV": [-0.15, 0.11], "correction_for_the_hole's_images_already_included_eV": 3.29}}, {"line": "O 1s", "atom": "O6", "which_is": "surface O bonded to Si, and to Hf of the species", "atoms_like_it_with_itself": 1, "bond_lengths_ang": {"Si": [1.64], "species Hf": [1.96]}, "height_over_the_clean_face's_outermost_heavy_atom_ang": 0.0, "binding_energy_eV": {"r²SCAN": 535.19, "HSE06": 535.16, "PBEsol": 535.24}, "in_r²SCAN": {"bader_charge_without_and_with_the_hole_e": [-1.48, -0.88], "correction_for_the_hole's_images_already_included_eV": 3.0}}], "agreement_of_the_functionals": {"shifts_whose_sign_they_agree_on": 4, "shifts_whose_sign_they_disagree_on": 0, "other_shifts_within_0.1_eV_of_zero_in_one_or_more": 1, "their_mean_span": "0.05 eV, or 12% of the shifts' mean size"}, "clean_face's_top_atoms'_binding_energies_in_r²SCAN_eV": ["O bonded to H and Si, 0.0 Å deep: 536.60"], "structure": {"about": "In Å, with z along the outward normal. The atoms with lines are numbered, and the rest of the species and the slab's nearest atoms follow.", "cell_ang": [[10.872, 0.0, 0.0], [0.0, 10.872, 0.0], [0.0, 0.0, 26.0]], "atoms": ["Hf1 0.00 0.00 0.00", "N2 1.00 -1.60 0.72", "C3 -2.95 0.36 -0.57", "C4 -0.39 1.88 2.41", "C5 -3.44 1.50 0.31", "O6 0.41 0.41 -1.87", "C 0.53 3.94 0.25", "C 1.21 2.67 0.75", "N 0.28 1.62 1.16", "H -0.07 3.72 -0.64", "H -0.12 4.38 1.00", "H 1.27 4.69 -0.03", "H 1.88 2.91 1.59", "H 1.85 2.29 -0.05", "H -1.05 1.05 2.68", "H 0.33 2.01 3.23", "H -1.02 2.79 2.38", "C 2.24 -0.77 2.69", "C 1.92 -1.94 1.78", "C 0.71 -2.76 -0.12", "H 1.34 -0.39 3.17", "H 2.68 0.06 2.11", "H 2.95 -1.06 3.46", "H 2.86 -2.34 1.35", "H 1.50 -2.77 2.39", "H 0.07 -2.48 -0.97", "H 0.17 -3.54 0.43", "H 1.62 -3.20 -0.54", "N -1.99 -0.55 0.07", "C -2.60 -1.39 1.10", "H -4.17 2.11 -0.23", "H -2.61 2.15 0.60", "H -3.92 1.14 1.22", "H -2.48 0.78 -1.47", "H -3.81 -0.23 -0.92", "H -3.46 -1.94 0.69", "H -2.95 -0.81 1.96", "H -1.87 -2.12 1.46", "Si 0.81 0.04 -3.41", "H -2.16 -1.78 -1.26", "H -5.36 0.71 -2.05", "H 2.93 -2.00 -2.06", "O 3.12 3.28 -1.91", "H 0.15 -4.81 -2.06", "H -2.55 3.43 -2.05", "O -2.55 -2.46 -1.88", "H 3.67 4.00 -1.57", "Si -0.21 -4.40 -3.45", "Si -1.95 -2.70 -3.40", "Si -1.00 -0.89 -4.62", "Si 2.53 -1.66 -3.46", "Si 1.72 1.85 -4.64", "Si -5.67 1.07 -3.47", "H -4.62 -4.30 -1.49"]}, "run_times": ["the ground state of a slab in VASP, in PBEsol and then r²SCAN, with its answer to a field (120 atoms): 677 s on 16 vCPUs (AMD EPYC).", "the ground state of a slab in VASP, in PBEsol and then r²SCAN and then HSE06 (120 atoms): 1,152 s on 16 vCPUs (AMD EPYC).", "a core hole of a slab in VASP, in PBEsol and then r²SCAN, 6 runs (120 atoms): 270 to 914 s each on 16 vCPUs (AMD EPYC, Intel Xeon).", "a core hole of a slab in VASP, in PBEsol and then r²SCAN and then HSE06, 6 runs (120 atoms): 497 to 1,099 s each on 16 vCPUs (AMD EPYC, Intel Xeon)."]}